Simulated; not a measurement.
{"material": "amorphous Si₇₅Y₂₅ oxide", "family": "silicate glasses and oxynitrides", "design": {"base": "Si", "second": "Y", "second_percent": 25, "third": null, "third_percent": 0, "fourth": null, "fourth_percent": 0, "nitrogen": 0}, "nominal_atomic_percent": {"O": 65.22, "Si": 26.09, "Y": 8.7}, "method": "The learned potential PET-MAD-S 1.6 cooled 6 melts of about 100 atoms (starting temperature 3800 to 4400 K) at 83 to 96 K/ps, with its pressure corrected to DFT's, to 45% of their starting temperature, and then to 300 K in a few ps. r²SCAN+rVV10 then relaxed each glass's atoms and volume at 0 K. Springs kept the hot anions from pairing. So fast a quench leaves more disorder than a real glass has, and the composition may really crystallise or unmix. VASP then calculated the cells in r²SCAN+rVV10 at one k-point, without spin. A cell counts as relaxed if no force is over 0.15 eV/Å. A learned potential proposes how the ions follow a strain or a field, and directions in which it slides are pinned. That can leave one cell's modulus a fifth too high. The moduli are Voigt's averages, an upper bound. Neighbours are counted within 1.32 times the cation's usual distance to its three nearest anions, and their means are over the cations. The mean bond length averages each kind of bond's median. The formation energy is from the elements' crystals and molecules, whose runs had their own cutoff and k-meshes, with no correction. The electrons' responses are plain r²SCAN's. The spectrum is of independent electrons on a finer mesh, with the empty bands raised by HSE06's shift. Tauc's line is fitted where α is 30,000 to 200,000 per cm, and no gap is given where it ends well below the cells' lowest transitions. The index is at 633 nm, from ε∞ in a finite field, with that spectrum's dispersion.", "check_against_measurements": {"summary": "Against measurements on dense films and bulk glasses of oxides and oxynitrides, this method's mean error, and its root-mean-square error in a change, were: density 1% low and 5% (45 cases); Young's modulus 18% low and 21% (29 cases); index 1% high and 3% (34 cases); dielectric constant κ 3% low and 37% (76 cases); Tauc gap 13% low and 23% (31 cases, and 1 with no value). Over amorphous materials of all sorts, they were 1% high and 2% for 50 bond lengths, and 1% high and 13% for 53 coordination numbers. No formation energy or thermal conductivity was compared.", "properties": {"density": {"bar": "met", "least_change_taken_as_resolved": "12%"}, "Young's modulus": {"bar": "missed, with an error in a change of 21% (23% among films), against a bar of 11% and 64% for predicting no change", "least_change_taken_as_resolved": "26%"}, "refractive index": {"bar": "missed, with an error in a change of 4.1% among films, against a bar of 3.5% and 19% for predicting no change", "least_change_taken_as_resolved": "7%"}, "dielectric constant κ": {"bar": "missed, with an error in a change of 37% (45% among films), against a bar of 15% and 90% for predicting no change", "least_change_taken_as_resolved": "57%"}, "Tauc gap": {"bar": "missed, with an error in a change of 23%, against a bar of 9% and 39% for predicting no change", "least_change_taken_as_resolved": "26%"}, "mean bond length": {"bar": "missed, with an error in a change of 2.7% among films, against a bar of 2% and 22% for predicting no change", "least_change_taken_as_resolved": "4%"}, "mean coordination number": {"bar": "missed, with an error in a change of 13% (15% among films), against a bar of 10% and 69% for predicting no change", "least_change_taken_as_resolved": "17%"}}}, "density_g_per_cm3": {"mean": 3.033, "standard_error": 0.066, "cells": 6}, "youngs_modulus_gpa": {"mean": 73.166, "standard_error": 4.277, "cells": 6}, "refractive_index": {"mean": 1.611, "standard_error": 0.009, "cells": 4}, "static_dielectric_constant": {"mean": 7.004, "standard_error": 0.124, "cells": 4}, "tauc_gap_ev": {"mean": 6.586, "standard_error": 0.072, "cells": 4}, "mean_coordination": {"mean": 4.591, "standard_error": 0.04, "cells": 6}, "mean_bond_length_angstrom": {"mean": 1.859, "standard_error": 0.008, "cells": 6}, "formation_energy_ev_per_atom": {"mean": -3.174, "standard_error": 0.013, "cells": 6}, "reuss_lower_bound_on_youngs_modulus_gpa": 58.125, "neighbours": {"O": {"Si": {"number": 1.608, "median_distance_angstrom": 1.626}, "Y": {"number": 0.841, "median_distance_angstrom": 2.306}}, "Si": {"O": {"number": 4.019, "median_distance_angstrom": 1.626}}, "Y": {"O": {"number": 6.308, "median_distance_angstrom": 2.306}}}, "spectrum": {"note": "Near and below the gap it includes the defect states that so fast a quench leaves.", "photon_energy_ev": [5.6, 6.1, 6.6, 7.1, 7.6, 8.1, 8.6, 9.1, 9.6], "epsilon_2": [0.0, 0.002, 0.027, 0.123, 0.367, 0.8, 1.314, 1.662, 1.829]}, "notes_on_the_results": {"remarks": ["HSE06's highest filled and lowest empty levels at Γ, which may be a defect's, lie 6.09, 5.80, 6.21, 5.88 eV apart in the cells. It puts the six levels on each side of the gap 1.18 eV further apart, on average, than r²SCAN does.", "Tauc's line is fitted to the cells' mean r²SCAN spectrum of independent electrons, raised by that much, where α is 30,000 to 200,000 cm⁻¹. α first reaches 10,000 cm⁻¹ at 6.85 eV and 100,000 cm⁻¹ at 7.80 eV.", "The cells' own indices are 1.606, 1.635, 1.597, 1.605, and those cells' mean density is 3.048 g/cm³."]}, "run_times": ["melt and quench on the learned potential PET-MAD-S 1.6 (with VASP's single points, to correct its pressure), 6 runs (98 to 103 atoms): 5,179 to 6,563 s each on 4 vCPUs (AMD EPYC).", "r²SCAN+rVV10 relaxation in VASP, 6 runs (98 to 103 atoms): 454 to 1,474 s each on 16 vCPUs (AMD EPYC, Intel Xeon).", "r²SCAN response to a field in VASP, 4 runs (98 to 103 atoms): 1,644 to 3,008 s each on 16 vCPUs (AMD EPYC, Intel Xeon).", "r²SCAN+rVV10 force constants in VASP, 4 runs (98 to 103 atoms): 457 to 1,155 s each on 16 vCPUs (AMD EPYC, Intel Xeon).", "r²SCAN+rVV10 elastic constants in VASP, 6 runs (98 to 103 atoms): 714 to 1,107 s each on 16 vCPUs (AMD EPYC, Intel Xeon).", "HSE06 levels in VASP, 4 runs (98 to 103 atoms): 197 to 326 s each on 16 vCPUs (AMD EPYC).", "r²SCAN optical spectrum in VASP, 4 runs (98 to 103 atoms): 409 to 1,090 s each on 16 vCPUs (AMD EPYC, Intel Xeon).", "r²SCAN response to a field in VASP (again, by damped steps, as the Born charges had missed their sum rule) (98 atoms): 3,013 s on 16 vCPUs (AMD EPYC)."]}